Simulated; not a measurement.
{"reaction": "[Mn(C₂H₄NO₂)(H₂O)₄]⁺ + C₂H₄NO₂⁻ ⇌ [Mn(C₂H₄NO₂)₂(H₂O)₂] + 2 H₂O", "what": "Binding of C₂H₄NO₂⁻, to give Mn(II) with 2 × glycinate, at a net charge of 0", "ligand": {"name": "glycinate", "as_a_neutral_molecule": "C₂H₅NO₂", "SMILES_without_its_movable_protons,_and_with_its_donors_numbered": "[NH2:1]CC([O-:2])=[O:3]"}, "about": "An equilibrium in water at 25 °C and infinite dilution, of the sort that decides what wet etches, cleans and polishes dissolve and keep in solution. A complex here has one central atom, and is given in its lowest form found, with whatever number of bound waters that has. Ions and ligands are crossed to fill series, so many of these species would really precipitate, polymerise or react further, or form too slowly to be seen, and none of that is considered.", "series": ["Binding of C₂H₄NO₂⁻, to give M(II) with 2 × glycinate, at a net charge of 0", "Binding of L, with a charge of −1, to give Mn(II) with 2 × L, at a net charge of 0", "Binding of C₂H₄NO₂⁻, to give Mn(II) with n × glycinate, at a net charge of +2 − n"], "method": {"solvent": "There are two models of the water, both inside a continuum. The fuller one gives each solute 12 explicit outer waters, beyond any that are bound to its centre. The other has no outer waters. The continuum has no hydrogen bonds, and hydrates small or highly charged ions too weakly, so without outer waters a reaction that neutralises charge is often too favourable by many powers of ten.", "structures": "The learned potential OrbMol-v2, with a cheap continuum and corrections from DFT, searched the number of bound waters, the donors, the protons' places, the shape and the conformation. The lowest forms were then relaxed in B3LYP-D4 by PySCF, in C-PCM water with SMD's radii, with def2-SVP on H to F, def2-TZVP on heavier atoms (less the main groups' f functions), and diffuse functions on N, chalcogens and halogens. They were ranked by their free energy in ωB97M-V, the main method, less 8 kJ/mol for each bound water, which is our estimate of its gain from outer waters. The lowest was given outer waters, as were any close second and any likely form with one or two more bound waters, which may last only among outer ones. The lowest of those was then taken, by that method and the potential's vibrations, or by DFT's own where those were in doubt. It's used in every method. The model with no outer waters uses the form from which that cluster was begun, which needn't be its own lowest. Except under its clusters, a species is described below as it is with no outer waters.", "outer_waters": "The learned potential searched about 250 arrangements of the outer waters on that form, and B3LYP-D4 relaxed the whole of the likeliest cluster in which the solute keeps its protons and ligands. Its vibrations are from one-sided differences of DFT's forces, less the potential's estimate of their anharmonic error. A solute X has the chemical potential of X(H₂O)₁₂, less that of (H₂O)₁₂ at a twelfth of the liquid's concentration. One minimum so stands for the liquid's many arrangements. Bound waters may come off as it relaxes, which leaves more than 12 outer ones, and those further ones are subtracted at water's own chemical potential. The solute's conformation isn't searched again among the waters, so it may keep an inner hydrogen bond that they would really open. A free ligand, or an ion with only water's ligands, usually has the mean of two or three independent searches. Any CCSD(T) value with outer waters is ωB97M-V's, plus what CCSD(T) changes in the reaction without them, in which each proton is for this counted as H₃O⁺ less H₂O. There is none if a species has another form among the waters.", "free_energies": "All methods share the terms for nuclear motion: a rigid rotor with B3LYP-D4's unscaled harmonic vibrations, from differences of its forces, with Grimme's free-rotor entropy for modes under about 100 cm⁻¹. Small imaginary wavenumbers, which waters' nearly free turns often give, count as real. The terms include the spin's multiplicity and the symmetry number, which for a complex and its clusters is that of its donors on the nearest ideal polyhedron, halved if it's chiral and its ligand isn't. A linear complex has the whole molecule's, if that is larger. Other forms, conformers and orbital degeneracy aren't counted. Solutes are at 1 mol/L, and water is the pure liquid.", "energies": "Final energies are single points by PySCF, in the def2-TZVPD basis with density fitting, in SMD's continuum of water at 25 °C, with SMD18's radii for Br and I and at least 2 Å for each metal. Elements past Kr have def2's scalar-relativistic core potentials, and there is no other relativity, no spin–orbit coupling and no counterpoise correction. The second continuum is C-PCM, with 1.2 times the van der Waals radii (1.32 Å for H, and at least 2.4 Å for metals) and no surface tensions. The values in a vacuum are on the same structures. There most ions with two or more negative charges don't bind their last electrons, which only the basis holds in. Open shells are unrestricted. Several fillings of the centre's open shell were tried where its levels lie close.", "water": "With outer waters, a water molecule's chemical potential is the step from (H₂O)₁₂ to (H₂O)₁₃, by the means of about 16 searches of each. Without them, it's that of one molecule in the continuum, at 55.34 mol/L.", "properties": "Charges, spins and Wiberg's bond orders are of ωB97M-V's orbitals in SMD, in intrinsic atomic orbitals that are built on the free atoms' Hartree–Fock orbitals. The frontier levels are that calculation's too, where the lowest empty one is often a diffuse state, and the dipole is about the centre of mass.", "tests": "Of 464 species that were searched again with twice the starts, 13 came out over 14 kJ/mol lower with outer waters, which is 2.5 powers of ten in a constant, and 13 as much higher. The largest fall was 25 kJ/mol. Of 925 searches of outer waters on ions that had several, 1 ended over 25 kJ/mol above their middle one, or the lower of two. Such a stray is left out, but wouldn't be noticed in a complex with a ligand, which nearly always has only one. In 189 reactions with no outer waters, ωB97M-V/def2-QZVPPD was 2.9 kJ/mol from the main method on average (4.2% of their free energies' mean size). In 189 reactions with no outer waters, ωB97M-V by Psi4 was 0.9 kJ/mol from the main method on average (1.3% of their free energies' mean size).", "runs": "The runs below include those on rival forms, whose warnings needn't apply to the forms that are used."}, "results": [{"model": "with 12 outer waters", "equation": "[Mn(C₂H₄NO₂)(H₂O)₄]⁺ + C₂H₄NO₂⁻ ⇌ [Mn(C₂H₄NO₂)₂(H₂O)₂] + 2 H₂O", "known_error": "Against 553 binding constants that were measured, or follow from measured constants, ωB97M-V's values with 12 outer waters were 2.5 powers of ten off on average (50% of their mean size), with a mean error of +1.8. The other methods' average misses were: PBE0-D3(BJ) 3.3, r²SCAN-D4 2.9, CCSD(T) 2.5 (on 131). Between like-charged cases that differ only in the ion or the ligand, the 2741 changes were off by 67% of their measured mean size, and 92% of the 1754 of a power of ten or more had the right sign. Within one oxidation state, the 2708 changes were off by 67% of their measured mean size, and 92% of the 1736 of a power of ten or more had the right sign. The check of ωB97M-V, whose marks were 2 powers of ten, 50% and 85%, was missed. For the 172 with a ligand that we class, like this one, as binding by two donors, the mean error was +2.3, with a standard deviation of 1.8. For the 47 with this case's charges, the mean error was +0.0, with a standard deviation of 2.1. For the 22 with this ion, the mean error was +1.9, with a standard deviation of 3.3. For the 20 with this ligand, the mean error was +0.5, with a standard deviation of 1.9.", "scatter": "Independent searches of one solute's outer waters scatter by about 6 kJ/mol, which here is a standard deviation of about 1.5 in the value.", "log₁₀ K of binding": {"ωB97M-V": 2.6, "PBE0-D3(BJ)": 2.7, "r²SCAN-D4": 1.3}, "agreement": "The 3 methods agree in sign, and span 1.4, or 54% of ωB97M-V's value. They share the structures and the model of the water, whose errors aren't in that spread."}, {"model": "with no outer waters", "equation": "[Mn(C₂H₄NO₂)(H₂O)₄]⁺ + C₂H₄NO₂⁻ ⇌ [Mn(C₂H₄NO₂)₂(H₂O)₂] + 2 H₂O", "known_error": "Against 553 binding constants that were measured, or follow from measured constants, ωB97M-V's values with no outer waters were 9.3 powers of ten off on average (185% of their mean size), with a mean error of +9.3. The other methods' average misses were: PBE0-D3(BJ) 10.0, r²SCAN-D4 10.1, LC-ωPBE-D3(BJ) 10.4, CCSD(T) 9.1 (on 188). Between like-charged cases that differ only in the ion or the ligand, the 2741 changes were off by 121% of their measured mean size, and 93% of the 1754 of a power of ten or more had the right sign. Within one oxidation state, the 2708 changes were off by 120% of their measured mean size, and 93% of the 1736 of a power of ten or more had the right sign. The check of ωB97M-V, whose marks were 2 powers of ten, 50% and 85%, was missed. For the 172 with a ligand that we class, like this one, as binding by two donors, the mean error was +9.8, with a standard deviation of 4.6. For the 47 with this case's charges, the mean error was +7.4, with a standard deviation of 4.2. For the 22 with this ion, the mean error was +7.7, with a standard deviation of 5.3. For the 20 with this ligand, the mean error was +7.0, with a standard deviation of 3.0.", "log₁₀ K of binding": {"ωB97M-V": 8.8, "PBE0-D3(BJ)": 9.2, "r²SCAN-D4": 8.8, "LC-ωPBE-D3(BJ)": 9.9}, "agreement": "The 4 methods agree in sign, and span 1.1, or 12% of ωB97M-V's value. They share the structures and the model of the water, whose errors aren't in that spread.", "in_another_continuum": {"ωB97M-V in C-PCM": 11.8}}], "free_energy's_parts_kJ_per_mol": {"ωB97M-V energy in a vacuum": -477.8, "ωB97M-V SMD solvation": 427.7, "B3LYP-D4 nuclear motion, with spin and symmetry": 0.0, "total with no outer waters": -50.1, "ωB97M-V change to the model with outer waters": 35.2, "total with 12 outer waters": -14.9}, "species": [{"species": "[Mn(C₂H₄NO₂)(H₂O)₄]⁺", "spin": "sextet", "spins_tried": ["sextet"], "ωB97M-V_⟨S²⟩": 8.752, "coordination_number": 6, "shape": "octahedral", "opposite_each_other": ["H₂O and H₂O", "H₂O and amine N of C₂H₄NO₂", "H₂O and carboxyl O of C₂H₄NO₂"], "bonds_to_the_centre": [{"donor": "carboxyl O of C₂H₄NO₂", "B3LYP-D4_lengths_Å": [2.137], "ωB97M-V_bond_orders": [0.2]}, {"donor": "amine N of C₂H₄NO₂", "B3LYP-D4_lengths_Å": [2.246], "ωB97M-V_bond_orders": [0.18]}, {"donor": "H₂O", "B3LYP-D4_lengths_Å": [2.23, 2.232, 2.249, 2.251], "ωB97M-V_bond_orders": [0.15, 0.14, 0.14, 0.14]}], "ωB97M-V_charges_e": {"Mn": 1.45, "C₂H₄NO₂": -0.77, "H₂O, on average": 0.08}, "ωB97M-V_spin_on_the_centre": 4.8, "most_positive_proton": {"on": "O", "ωB97M-V_charge_e": 0.433, "B3LYP-D4_bond_length_Å": 0.971}, "ωB97M-V_levels_eV": {"highest filled": -8.918, "lowest empty": 0.43}, "ωB97M-V_dipole_D": 21.49, "ωB97M-V_SMD_solvation_energy_kJ_per_mol": -434.5, "B3LYP-D4_zero_point_energy_kJ_per_mol": 432.9, "symmetry_number": 1, "searched": {"relaxations by the learned potential": 528, "constitutions ranked by DFT": 85, "forms that DFT began to relax": 12}, "other_forms": [{"form": "[Mn(C₂H₄NO₂)(H₂O)₅]⁺", "spin": "sextet", "shape": "capped trigonal prismatic", "donors": {"amine N of C₂H₄NO₂": 1, "carboxyl O of C₂H₄NO₂": 1, "H₂O": 5}, "free_energy_above_it_with_no_outer_waters_kJ_per_mol": {"ωB97M-V": 18.6, "PBE0-D3(BJ)": 22.6, "r²SCAN-D4": 16.9, "LC-ωPBE-D3(BJ)": 24.8}}, {"form": "[Mn(C₂H₄NO₂)(H₂O)₃]⁺", "spin": "sextet", "shape": "trigonal bipyramidal", "donors": {"amine N of C₂H₄NO₂": 1, "carboxyl O of C₂H₄NO₂": 1, "H₂O": 3}, "free_energy_above_it_with_no_outer_waters_kJ_per_mol": {"ωB97M-V": 12.6, "PBE0-D3(BJ)": 8.1, "r²SCAN-D4": 12.3, "LC-ωPBE-D3(BJ)": 7.0}}], "forms_compared_with_outer_waters": {"about": "Each is from its own search, and as DFT left it. Their free energies are by ωB97M-V and the learned potential's vibrations, and are unsure by about 10 kJ/mol. ", "forms": [{"form": "[Mn(C₂H₄NO₂)(H₂O)₄]⁺", "spin": "sextet", "shape": "octahedral", "donors": {"amine N of C₂H₄NO₂": 1, "carboxyl O of C₂H₄NO₂": 1, "H₂O": 4}, "free_energy_kJ_per_mol": 0}, {"form": "[Mn(C₂H₄NO₂)(H₂O)₅]⁺", "spin": "sextet", "shape": "pentagonal bipyramidal", "donors": {"amine N of C₂H₄NO₂": 1, "carboxyl O of C₂H₄NO₂": 1, "H₂O": 5}, "free_energy_kJ_per_mol": 14}]}, "its_clusters_with_outer_waters": [{"hydrogen_bonds_given_to_the_outer_waters": 9, "hydrogen_bonds_taken_from_them": 6, "ωB97M-V_charge_on_them_e": 0.22, "B3LYP-D4_bonds_to_the_centre_Å": {"carboxyl O of C₂H₄NO₂": [2.194], "amine N of C₂H₄NO₂": [2.256], "H₂O": [2.231, 2.24, 2.241, 2.253]}, "ωB97M-V_chemical_potential_less_that_with_no_outer_waters_kJ_per_mol": -19.4}]}, {"species": "C₂H₄NO₂⁻", "spin": "singlet", "most_positive_proton": {"on": "N", "ωB97M-V_charge_e": 0.298, "B3LYP-D4_bond_length_Å": 1.021}, "ωB97M-V_most_negative_donor's_charge_e": -0.8, "ωB97M-V_levels_eV": {"highest filled": -9.152, "lowest empty": 1.204}, "ωB97M-V_dipole_D": 8.14, "ωB97M-V_SMD_solvation_energy_kJ_per_mol": -314.9, "B3LYP-D4_zero_point_energy_kJ_per_mol": 174.2, "symmetry_number": 1, "searched": {"relaxations by the learned potential": 132, "constitutions ranked by DFT": 1, "forms that DFT began to relax": 1}, "its_clusters_with_outer_waters": [{"hydrogen_bonds_given_to_the_outer_waters": 0, "hydrogen_bonds_taken_from_them": 6, "ωB97M-V_charge_on_them_e": -0.44, "ωB97M-V_chemical_potential_less_that_with_no_outer_waters_kJ_per_mol": -21.5}, {"hydrogen_bonds_given_to_the_outer_waters": 0, "hydrogen_bonds_taken_from_them": 6, "ωB97M-V_charge_on_them_e": -0.46, "ωB97M-V_chemical_potential_less_that_with_no_outer_waters_kJ_per_mol": -17.7}, {"hydrogen_bonds_given_to_the_outer_waters": 0, "hydrogen_bonds_taken_from_them": 5, "ωB97M-V_charge_on_them_e": -0.42, "ωB97M-V_chemical_potential_less_that_with_no_outer_waters_kJ_per_mol": -10.9}]}, {"species": "[Mn(C₂H₄NO₂)₂(H₂O)₂]", "spin": "sextet", "spins_tried": ["sextet"], "ωB97M-V_⟨S²⟩": 8.752, "coordination_number": 6, "shape": "distorted octahedral", "opposite_each_other": ["H₂O and carboxyl O of C₂H₄NO₂", "H₂O and carboxyl O of C₂H₄NO₂", "amine N of C₂H₄NO₂ and amine N of C₂H₄NO₂"], "bonds_to_the_centre": [{"donor": "carboxyl O of C₂H₄NO₂", "B3LYP-D4_lengths_Å": [2.172, 2.174], "ωB97M-V_bond_orders": [0.18, 0.18]}, {"donor": "amine N of C₂H₄NO₂", "B3LYP-D4_lengths_Å": [2.256, 2.258], "ωB97M-V_bond_orders": [0.18, 0.18]}, {"donor": "H₂O", "B3LYP-D4_lengths_Å": [2.271, 2.272], "ωB97M-V_bond_orders": [0.13, 0.13]}], "ωB97M-V_charges_e": {"Mn": 1.42, "C₂H₄NO₂, on average": -0.78, "H₂O, on average": 0.07}, "ωB97M-V_spin_on_the_centre": 4.79, "most_positive_proton": {"on": "O", "ωB97M-V_charge_e": 0.43, "B3LYP-D4_bond_length_Å": 0.971}, "ωB97M-V_levels_eV": {"highest filled": -8.382, "lowest empty": 0.604}, "ωB97M-V_dipole_D": 21.93, "ωB97M-V_SMD_solvation_energy_kJ_per_mol": -260.2, "B3LYP-D4_zero_point_energy_kJ_per_mol": 488.9, "symmetry_number": 1.0, "searched": {"relaxations by the learned potential": 264, "constitutions ranked by DFT": 32, "forms that DFT began to relax": 9}, "other_forms": [{"form": "[Mn(C₂H₄NO₂)₂(H₂O)₃]", "spin": "sextet", "shape": "octahedral", "donors": {"amine N of C₂H₄NO₂": 1, "carboxyl O of C₂H₄NO₂": 2, "H₂O": 3}, "free_energy_above_it_with_no_outer_waters_kJ_per_mol": {"ωB97M-V": 19.8, "PBE0-D3(BJ)": 17.9, "r²SCAN-D4": 12.0, "LC-ωPBE-D3(BJ)": 24.4}}, {"form": "[Mn(C₂H₄NO₂)₂(H₂O)]", "spin": "sextet", "shape": "trigonal bipyramidal", "donors": {"amine N of C₂H₄NO₂": 2, "carboxyl O of C₂H₄NO₂": 2, "H₂O": 1}, "free_energy_above_it_with_no_outer_waters_kJ_per_mol": {"ωB97M-V": 7.1, "PBE0-D3(BJ)": 1.3, "r²SCAN-D4": 5.5, "LC-ωPBE-D3(BJ)": 0.4}}], "B3LYP-D4_harmonic_wavenumbers_cm⁻¹": "22 43 48 54 59 82 84 101 104 108 118 125 135 193 205 212 248 267 269 313 321 380 386 437 459 461 463 536 537 584 586 710 711 902 904 927 929 1030 1033 1079 1079 1158 1158 1312 1313 1355 1356 1403 1404 1438 1441 1573 1576 1590 1590 1602 1608 3057 3058 3112 3112 3487 3488 3559 3559 3755 3758 3833 3835", "B3LYP-D4_atoms_Å": "Mn 0.000 0.000 0.000; N 0.893 2.030 0.412; C 2.314 1.862 0.750; C 2.614 0.496 1.382; O 3.701 0.352 1.980; O 1.745 -0.426 1.226; H 0.387 2.432 1.204; H 0.786 2.694 -0.357; H 2.692 2.653 1.416; H 2.907 1.907 -0.178; N -0.368 -2.152 -0.574; C 0.575 -2.525 -1.640; C 1.011 -1.325 -2.491; O 1.552 -1.553 -3.593; O 0.825 -0.161 -2.002; H -1.329 -2.217 -0.916; H -0.301 -2.808 0.206; H 0.180 -3.309 -2.305; H 1.493 -2.923 -1.178; O -1.895 0.872 -0.898; O -1.291 -0.079 1.867; H -2.151 -0.524 1.803; H -2.029 0.652 -1.834; H -2.736 0.657 -0.463; H -0.854 -0.482 2.635", "forms_compared_with_outer_waters": {"about": "Each is from its own search, and as DFT left it. Their free energies are by ωB97M-V and the learned potential's vibrations, and are unsure by about 10 kJ/mol. ", "forms": [{"form": "[Mn(C₂H₄NO₂)₂(H₂O)₂]", "spin": "sextet", "shape": "octahedral", "donors": {"amine N of C₂H₄NO₂": 2, "carboxyl O of C₂H₄NO₂": 2, "H₂O": 2}, "free_energy_kJ_per_mol": 0}, {"form": "[Mn(C₂H₄NO₂)₂(H₂O)₃]", "spin": "sextet", "shape": "octahedral", "donors": {"amine N of C₂H₄NO₂": 1, "carboxyl O of C₂H₄NO₂": 2, "H₂O": 3}, "free_energy_kJ_per_mol": 5}]}, "its_clusters_with_outer_waters": [{"hydrogen_bonds_given_to_the_outer_waters": 7, "hydrogen_bonds_taken_from_them": 7, "ωB97M-V_charge_on_them_e": -0.13, "B3LYP-D4_bonds_to_the_centre_Å": {"carboxyl O of C₂H₄NO₂": [2.198, 2.211], "amine N of C₂H₄NO₂": [2.253, 2.254], "H₂O": [2.235, 2.269]}, "ωB97M-V_chemical_potential_less_that_with_no_outer_waters_kJ_per_mol": -19.0}], "the_first_cluster's_B3LYP-D4_atoms_Å": "Mn 0.000 0.000 0.000; N 0.611 2.102 0.533; C 2.010 2.117 0.976; C 2.427 0.795 1.621; O 3.423 0.784 2.378; O 1.741 -0.238 1.319; H 0.007 2.437 1.290; H 0.488 2.730 -0.264; H 2.229 2.938 1.677; H 2.665 2.252 0.101; N 0.189 -2.113 -0.761; C 1.223 -2.199 -1.798; C 1.383 -0.876 -2.547; O 1.830 -0.889 -3.723; O 1.070 0.184 -1.926; H -0.723 -2.352 -1.157; H 0.358 -2.797 -0.018; H 1.040 -3.006 -2.523; H 2.197 -2.401 -1.323; O -1.886 0.597 -1.111; O -1.447 -0.402 1.655; H -1.860 -1.308 1.602; H -1.776 1.076 -1.975; H -2.423 1.173 -0.525; H -1.095 -0.303 2.574; O 4.009 -1.435 3.887; H 3.826 -0.629 3.337; H 4.250 -1.093 4.761; O 2.324 -3.161 -5.164; H 2.120 -2.363 -4.616; H 1.481 -3.393 -5.581; O 1.028 2.873 -2.548; H 0.107 2.887 -2.865; H 1.173 1.914 -2.384; O -0.352 -0.041 4.129; H 0.305 -0.772 3.998; H -0.906 -0.314 4.875; O 0.150 0.691 -5.251; H -0.259 0.069 -5.871; H 0.804 0.152 -4.743; O -2.876 -1.999 -1.316; H -2.642 -1.042 -1.288; H -3.772 -2.039 -1.683; O -2.458 -2.852 1.313; H -2.608 -2.700 0.352; H -1.601 -3.331 1.394; O -1.528 1.891 -3.461; H -2.326 2.190 -3.920; H -0.986 1.413 -4.142; O 1.346 -2.003 3.277; H 2.234 -2.033 3.697; H 1.510 -1.405 2.500; O -2.966 1.781 1.208; H -2.568 0.909 1.456; H -3.905 1.717 1.441; O 0.085 -3.908 1.742; H 0.229 -4.815 2.049; H 0.573 -3.329 2.377; O -1.011 2.639 3.192; H -0.738 1.760 3.519; H -1.768 2.454 2.601"}], "run_times": ["a search by a learned potential (OrbMol-v2, with a cheap continuum), with single points by B3LYP-D4 in C-PCM water in PySCF, 3 runs (3 to 25 atoms): 18 to 440 s each on 8 vCPUs (AMD EPYC, Intel Xeon).", "relaxation of the likeliest forms by B3LYP-D4 in C-PCM water, in PySCF, 4 runs (25 to 28 atoms): 240 to 1,211 s each on 16 vCPUs (AMD EPYC, Intel Xeon).", "a search by a learned potential (OrbMol-v2, with a cheap continuum), with single points and forces by B3LYP-D4 in C-PCM water in PySCF, 2 runs (25 to 28 atoms): 1,336 to 1,418 s each on 8 vCPUs (AMD EPYC).", "relaxation of the likeliest forms by B3LYP-D4 in C-PCM water, in PySCF, 2 runs (3 to 9 atoms): 17 to 30 s each on 4 vCPUs (AMD EPYC).", "vibrations by B3LYP-D4 in C-PCM water, in PySCF, 2 runs (3 to 9 atoms): 5 to 64 s each on 4 vCPUs (AMD EPYC, Intel Xeon).", "def2-TZVPD single points in PySCF, in four functionals in SMD water, and in ωB97M-V also in C-PCM and a vacuum, 12 runs (3 to 25 atoms): 11 to 1,610 s each on 4 vCPUs (AMD EPYC, Intel Xeon).", "def2-TZVPD single points in PySCF, in four functionals in SMD water, and in ωB97M-V also in C-PCM and a vacuum, 2 runs (28 atoms): 824 to 921 s each on 8 vCPUs (AMD EPYC, Intel Xeon).", "vibrations by B3LYP-D4 in C-PCM water, in PySCF, 6 runs (19 to 25 atoms): 361 to 1,084 s each on 16 vCPUs (AMD EPYC, Intel Xeon).", "a search of outer waters by a learned potential (OrbMol-v2, with a cheap continuum), 7 runs (45 to 64 atoms): 724 to 1,470 s each on 32 vCPUs (AMD EPYC).", "relaxation with outer waters by B3LYP-D4 in C-PCM water, in PySCF, 4 runs (58 to 64 atoms): 786 to 1,583 s each on 32 vCPUs (AMD EPYC).", "def2-TZVPD single points in PySCF, in three functionals in SMD water, 4 runs (58 to 64 atoms): 1,004 to 1,690 s each on 32 vCPUs (AMD EPYC).", "vibrations with outer waters by B3LYP-D4 in C-PCM water, in PySCF, 12 runs (45 to 61 atoms): 1,414 to 2,363 s each on 32 vCPUs (AMD EPYC, Intel Xeon).", "relaxation with outer waters by B3LYP-D4 in C-PCM water, in PySCF, 3 runs (45 atoms): 525 to 1,038 s each on 16 vCPUs (AMD EPYC).", "def2-TZVPD single points in PySCF, in three functionals in SMD water, 3 runs (45 atoms): 602 to 894 s each on 16 vCPUs (AMD EPYC).", "a search by a learned potential (OrbMol-v2, with a cheap continuum), with single points and forces by B3LYP-D4 in C-PCM water in PySCF (31 atoms): 1,357 s on 16 vCPUs (Intel Xeon).", "vibrations by B3LYP-D4 in C-PCM water, in PySCF (28 atoms): 1,097 s on 32 vCPUs (AMD EPYC)."]}